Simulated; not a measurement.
{"formula": "MnCmO4", "space_group": "I4_1/amd", "property": "magnetic ground state among collinear orders", "method": {"name": "r²SCAN+U (U = 1.7 eV on Mn)", "program": "dft", "known_error": "On oxides and halides with a U in our tests, it told rightly whether a magnet has a net moment or is an antiferromagnet in 158 of 184, missed measured ordered moments by 0.3 μB on average, and gave an order to 10 of 11 that really have none."}, "notes": ["The moments are spins alone, and a site's is that within a sphere whose radius is about 0.4 of its atom's shortest bond.", "The values with spin–orbit coupling rest on a further run, with no atom moved and the spins started along c. All the others leave it out.", "Nearly all the compounds of Cm from which the hull is built are copies of like elements' compounds, so a missing competing phase is likelier than usual.", "In our tests on oxides, the gap in r²SCAN with a U missed measured ones by 0.5 eV on average, and was about as often too wide as too narrow.", "With spin–orbit coupling a gap in r²SCAN+U is usually too narrow, so it needn't be nearer the real one than the gap without."], "caution": "Some of these results are doubtful; see the notes after them.", "values": {"magnetic_order": "antiferromagnetic", "kind_of_order_is_decided_in_this_method": true, "net_moment_μB_per_formula_unit": 0.0, "site_moments_μB": {"Mn": [1.61, -1.61], "Cm": [6.39, -6.39]}, "with_spin_orbit": {"sizes_of_spin_moments_μB": {"Mn": 1.62, "Cm": 6.2}}, "without_it_on_the_same_k_points": {"sizes_of_spin_moments_μB": {"Mn": 1.61, "Cm": 6.39}}, "list_of_orders": [{"order": "the ground state's order (spins opposed in all of the Cm–Mn pairs at 3.18 Å, all of the Mn–Mn pairs at 3.96 Å, none of the Cm–Mn pairs at 3.96 Å and all at 5.12 Å)", "energy_meV_per_magnetic_atom": -4.9}, {"order": "spins opposed in half of the Cm–Mn pairs at 3.18 Å, 1/4 of the Mn–Mn pairs at 3.96 Å, 1/4 of the Cm–Mn pairs at 3.96 Å and half at 5.12 Å", "energy_meV_per_magnetic_atom": -2.2}, {"order": "spins opposed in none of the Cm–Mn pairs at 3.18 Å, all of the Mn–Mn pairs at 3.96 Å, all of the Cm–Mn pairs at 3.96 Å and none at 5.12 Å", "energy_meV_per_magnetic_atom": -1.7}, {"order": "parallel spins", "energy_meV_per_magnetic_atom": 0}, {"order": "Cm opposed to Mn (spins opposed in all of the Cm–Mn pairs at 3.18 Å, none of the Mn–Mn pairs at 3.96 Å, all of the Cm–Mn pairs at 3.96 Å and all at 5.12 Å)", "energy_meV_per_magnetic_atom": 13.1}]}, "structure": {"origin_choice": 2, "cell": {"a": 7.248, "c": 6.351}, "sites": [["Mn", "4a", 0, 0.75, 0.125], ["Cm", "4b", 0, 0.25, 0.375], ["O", "16h", 0, 0.0705, 0.7041]], "relaxed_in": "r²SCAN+U (U = 1.7 eV on Mn)", "starting_structure": "a guess, made by putting other elements into another crystal's structure, with its cell estimated from like compounds, by learned potentials and a fit to DFT's volumes"}, "ground_state": {"method": "r²SCAN+U", "program": "dft", "energy_above_hull_meV_per_atom": 83}, "notes_on_the_results": {"notes": ["By their coarse meshes of k-points, the list's energies can be several meV off.", "Spins are opposed in all of the Cm–Mn pairs at 3.18 Å and in all of the Cm–Cm pairs at 3.96 Å. The spins form (101) layers 1.2 Å apart, two up and two down. The pairs that O bridges at over 140° are Cm–O–Mn at 3.96 Å (152°), all parallel.", "This is the lowest state found from 14 collinear starts. The list's distances and energies, per Mn or Cm atom, are from rougher runs with fewer k-points, on the structure relaxed from parallel spins. With the two compared states relaxed and with the full k-points, this state lies 5.4 meV per Mn or Cm atom below parallel spins. The list leaves out further states, from −0.9 up.", "The electrons with a U may settle in several states, and this is the lowest that a search found in this cell."]}}